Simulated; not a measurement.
{"formula": "PbYCuTe3", "space_group": "Cmcm", "property": "relaxed structure and formation energy", "method": {"name": "r²SCAN+rVV10", "program": "dft"}, "notes": ["A learned potential took the relaxation's first steps, and DFT finished it. No distortion of lower symmetry was looked for, except any that an order of spins or orbitals brings, so the crystal may be unstable against one.", "The values with spin–orbit coupling rest on a further run, with no atom moved. All the others leave it out. In our tests on four compounds of Pb, formation energies lay 0.12 eV per atom below measured enthalpies on average without the coupling, and 0.03 below with it.", "The hull is built from a list of measured and predicted phases of these elements, in the same method. Most of those were relaxed by a learned potential and then loosely by DFT, which in a few left the potential's cell as it was.", "In our tests the cohesive energies of 22 transition metals missed by 0.4 eV per atom on average, and a compound carries its elements' errors in proportion.", "Without spin–orbit coupling, which lowers free atoms of Tl, Pb, Bi and Po, the cohesive energy is too high.", "A label such as Te1 counts that element's sites, in the structure's order.", "Our list of phases has no other structure of this formula, so none was compared.", "r²SCAN+rVV10 puts Cu's and Ag's filled d levels too high, so such a compound's gap is typically 0.6 to 1.1 eV too narrow, and can close.", "With spin–orbit coupling a gap in r²SCAN+rVV10 is usually too narrow, so it needn't be nearer the real one than the gap without."], "values": {"formation_energy_eV_per_atom": -0.859, "energy_above_hull_meV_per_atom": 22, "cohesive_energy_eV_per_atom": 4.04, "band_gap_eV": 0.71, "gap_is_direct": false, "least_direct_gap_eV": 1.15, "density_g_per_cm3": 7.15, "volume_Å3_per_atom": 28.74, "magnetic_order": "none", "formation_energy_with_spin_orbit_eV_per_atom": -0.819, "band_gap_with_spin_orbit_eV": 0.36, "least_direct_gap_with_spin_orbit_eV": 0.87, "dimensions_of_bonding": 3, "is_polar": false, "nearest_neighbours_Å": {"Cu–Te": 2.63, "Y–Te": 3.04, "Pb–Te": 3.27}, "neighbours": {"Pb": "6 Te (4 at 3.27 and 2 at 3.35 Å) [PbTe₆ trigonal prism; 2 more Te at 3.93 Å]", "Y": "6 Te (2 at 3.04 and 4 at 3.06 Å) and 4 Cu at 3.55 Å [YTe₆ octahedron]", "Cu": "4 Te (2 at 2.63 and 2 at 2.68 Å) and 4 Y at 3.55 Å [CuTe₄ tetrahedron, angles 103 to 112°]", "Te1": "2 Cu at 2.68 Å (106° apart), 2 Y at 3.04 Å and 2 Pb at 3.35 Å", "Te2": "1 Cu at 2.63 Å, 2 Y at 3.06 Å and 2 Pb at 3.27 Å"}, "shortest_distances_of_other_pairs_Å": {"Pb–Cu": 3.69}, "lowest_mixture_of_other_formulas": [{"formula": "Y2Te3", "space_group": "Fddd", "share_of_atoms": 0.417, "formation_energy_eV_per_atom": -1.685, "structure_is_from": "the Materials Project"}, {"formula": "PbTe", "space_group": "Fm-3m", "share_of_atoms": 0.333, "formation_energy_eV_per_atom": -0.489, "structure_is_from": "the Materials Project"}, {"formula": "Cu7Te4", "space_group": "P-3m1", "share_of_atoms": 0.229, "formation_energy_eV_per_atom": -0.071, "structure_is_from": "OQMD"}, {"formula": "Cu", "share_of_atoms": 0.021}], "energy_above_that_mixture_meV_per_atom": 22}, "structure": {"cell": {"a": 4.27, "b": 14.411, "c": 11.209}, "sites": [["Pb", "4c", 0, 0.2386, 0.25], ["Y", "4a", 0, 0, 0], ["Cu", "4c", 0, 0.5299, 0.25], ["Te", "4c", 0, 0.9178, 0.25], ["Te", "8f", 0, 0.3565, 0.5663]], "relaxed_in": "r²SCAN+rVV10", "before_relaxation": {"source": "a calculated one from the Open Quantum Materials Database", "space_group": "Cmcm", "cell": {"a": 4.298, "b": 14.599, "c": 11.277}, "sites": [["Pb", "4c", 0, 0.2379, 0.25], ["Y", "4a", 0, 0, 0], ["Cu", "4c", 0, 0.5315, 0.25], ["Te", "4c", 0, 0.9182, 0.25], ["Te", "8f", 0, 0.3563, 0.564]]}}, "notes_on_the_results": {"notes": ["Through its 6 Te, Pb shares faces with 2 Pb, edges with 2 Y and 3 Cu, and corners with 8 Y and 2 Cu. Through its 6 Te, Y shares edges with 2 Pb, 2 Y and 4 Cu, and corners with 8 Pb and 2 Y (Y–Te–Y 134°). Through its 4 Te, Cu shares edges with 3 Pb and 4 Y, and corners with 2 Pb and 2 Cu (Cu–Te–Cu 106°).", "The formation energy is relative to fcc Pb, hcp Y (ferromagnetic in r²SCAN+rVV10, unlike the real metal; the moments lower that metal by about 40 meV per Y atom), fcc Cu and trigonal Te.", "No moments survive from a start with parallel spins.", "The band gap is indirect, from the zone-boundary point k = (0, 1, 0) to the zone-boundary point k = (0.5, 0.5, 0). The least direct gap lies at the zone-boundary point k = (0, 1, 0). Here k is in the reciprocal axes of the conventional cell."], "on_the_method": {"known_error": "On compounds with a large volume per atom in our tests, it missed measured formation enthalpies by 0.06 eV per atom and volumes by 1.7% on average. Its competing phases and elements may have used any of our builds. Put on one zero, their energies agreed within 0.13 meV per atom in nine of ten, but about one magnetic run in fifty ended in another state."}}, "run_times": {"relaxation_and_ground_state": ["The learned potential PET-MAD, first guess at the structure, which DFT may not use (12 atoms): 10 s on 4 vCPUs (Intel Xeon).", "r²SCAN+rVV10 single point, 2 runs (12 atoms): 14 s (48 k-points) and 20 s (24 k-points, spin-polarised) on 4 vCPUs (Intel Xeon).", "r²SCAN+rVV10 single point (12 atoms, 160 k-points): 19 s on 16 vCPUs (Intel Xeon).", "r²SCAN+rVV10 relaxation, 2 runs (12 atoms): 6 s (108 k-points, 2 steps) and 18 s (81 k-points, 7 steps) on 16 vCPUs (Intel Xeon).", "r²SCAN+rVV10 single point with band energies, 2 runs (12 atoms, 80 k-points): 8 s (bands at 19 k-points) and 30 s (bands at 100 k-points) on 16 vCPUs (Intel Xeon).", "r²SCAN+rVV10+SOC single point with band energies, 2 runs (12 atoms, 48 k-points): 23 s (bands at 11 k-points) and 37 s (with a search for the band edges over many further k-points) on 16 vCPUs (Intel Xeon).", "Together these used 41 vCPU-minutes."]}}